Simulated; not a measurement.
{"material": "amorphous Al₇₅Ba₂₅ oxide", "family": "amorphous high-κ oxides", "design": {"base": "Al", "second": "Ba", "second_percent": 25, "third": null, "third_percent": 0, "fourth": null, "fourth_percent": 0, "nitrogen": 0}, "nominal_atomic_percent": {"Al": 31.58, "Ba": 10.53, "O": 57.89}, "method": "One cell of this glass, which learned potentials quenched from the melt and DFT then relaxed. One cell's values scatter about the glass's. Springs kept the hot anions from pairing. So fast a quench leaves more disorder than a real glass has, and the composition may really crystallise or unmix. VASP then calculated the cells in r²SCAN+rVV10 at one k-point, without spin. A cell counts as relaxed if no force is over 0.15 eV/Å. A learned potential proposes how the ions follow a strain or a field, and directions in which it slides are pinned. That can leave one cell's modulus a fifth too high. The moduli are Voigt's averages, an upper bound. Neighbours are counted within 1.32 times the cation's usual distance to its three nearest anions, and their means are over the cations. The mean bond length averages each kind of bond's median. The formation energy is from the elements' crystals and molecules, whose runs had their own cutoff and k-meshes, with no correction. The electrons' responses are plain r²SCAN's. The spectrum is of independent electrons on a finer mesh, with the empty bands raised by HSE06's shift. Tauc's line is fitted where α is 30,000 to 200,000 per cm, and no gap is given where it ends well below the cells' lowest transitions. The index is at 633 nm, from ε∞ in a finite field, with that spectrum's dispersion.", "check_against_measurements": {"summary": "Against measurements on dense films and bulk glasses of oxides and oxynitrides, this method's mean error, and its root-mean-square error in a change, were: density 1% low and 5% (45 cases); Young's modulus 18% low and 21% (29 cases); index 1% high and 3% (34 cases); dielectric constant κ 3% low and 37% (76 cases); Tauc gap 13% low and 23% (31 cases, and 1 with no value). Over amorphous materials of all sorts, they were 1% high and 2% for 50 bond lengths, and 1% high and 13% for 53 coordination numbers. No formation energy or thermal conductivity was compared.", "properties": {"density": {"bar": "met", "least_change_taken_as_resolved": "12%"}, "Young's modulus": {"bar": "missed, with an error in a change of 21% (23% among films), against a bar of 11% and 64% for predicting no change", "least_change_taken_as_resolved": "26%"}, "refractive index": {"bar": "missed, with an error in a change of 4.1% among films, against a bar of 3.5% and 19% for predicting no change", "least_change_taken_as_resolved": "7%"}, "dielectric constant κ": {"bar": "missed, with an error in a change of 37% (45% among films), against a bar of 15% and 90% for predicting no change", "least_change_taken_as_resolved": "57%"}, "Tauc gap": {"bar": "missed, with an error in a change of 23%, against a bar of 9% and 39% for predicting no change", "least_change_taken_as_resolved": "26%"}, "mean bond length": {"bar": "missed, with an error in a change of 2.7% among films, against a bar of 2% and 22% for predicting no change", "least_change_taken_as_resolved": "4%"}, "mean coordination number": {"bar": "missed, with an error in a change of 13% (15% among films), against a bar of 10% and 69% for predicting no change", "least_change_taken_as_resolved": "17%"}}}, "atoms_in_the_cell": {"Al": 32, "Ba": 11, "O": 59}, "density_g_per_cm3": 3.856, "youngs_modulus_gpa": 82.701, "mean_coordination": 5.07, "mean_bond_length_angstrom": 2.186, "formation_energy_ev_per_atom": -3.252, "static_dielectric_constant": 10.285, "refractive_index": 1.701, "tauc_gap_ev": 5.587, "bulk_modulus_gpa": 62.929, "shear_modulus_gpa": 32.281, "electronic_dielectric_constant": 2.839, "hse06_gap_between_levels_at_gamma_ev": 5.125, "failures": [], "structure_from_the_learned_potential": {"cubic_cell_side_angstrom": 11.294, "positions_angstrom": {"Al": [[1.562, 5.851, 3.788], [9.063, 2.93, 8.285], [4.203, 4.17, 4.351], [9.415, 9.173, 4.384], [8.938, 10.997, 9.489], [4.812, 4.818, 7.258], [6.455, 4.564, 2.13], [1.232, 0.139, 1.395], [3.565, 6.906, 5.816], [2.927, 2.465, 0.922], [0.842, 2.434, 8.19], [10.174, 10.396, 0.809], [5.372, 7.919, 7.777], [1.618, 8.226, 1.401], [8.652, 8.635, 7.493], [10.995, 4.756, 9.91], [1.841, 4.519, 6.381], [4.554, 2.824, 9.856], [0.507, 5.677, 1.547], [10.285, 1.02, 3.38], [4.131, 8.939, 10.563], [2.505, 0.509, 9.793], [6.673, 2.658, 6.522], [7.527, 2.594, 3.526], [10.955, 6.647, 7.471], [6.689, 0.984, 9.128], [6.114, 1.652, 1.042], [0.923, 8.452, 5.35], [7.064, 10.099, 0.25], [1.818, 2.189, 3.6], [2.672, 10.263, 3.803], [4.484, 1.156, 3.241]], "Ba": [[2.82, 5.719, 9.931], [3.497, 0.758, 6.681], [4.653, 7.27, 2.192], [9.47, 2.474, 0.463], [7.248, 6.426, 5.351], [10.854, 11.238, 6.494], [8.986, 7.053, 1.875], [0.651, 8.952, 9.578], [6.846, 10.729, 4.96], [9.986, 3.873, 5.047], [7.164, 5.609, 9.594]], "O": [[5.825, 6.212, 7.416], [2.548, 8.952, 2.704], [3.168, 5.547, 7.043], [9.582, 10.89, 4.01], [9.187, 2.296, 3.029], [6.178, 1.485, 3.278], [7.059, 3.081, 1.42], [9.568, 9.693, 8.57], [2.315, 4.461, 4.632], [0.301, 5.319, 6.502], [10.508, 2.444, 7.443], [3.618, 3.578, 11.107], [1.219, 0.712, 8.57], [5.547, 9.216, 0.321], [2.049, 7.135, 4.926], [0.162, 7.314, 0.955], [7.736, 3.712, 7.446], [2.085, 0.428, 2.905], [11.013, 4.71, 0.367], [4.642, 7.769, 9.349], [4.947, 4.176, 8.852], [2.865, 7.994, 0.132], [7.178, 0.305, 1.074], [3.522, 2.301, 4.22], [6.093, 1.266, 7.491], [4.835, 4.355, 2.735], [0.268, 1.797, 4.358], [7.203, 10.702, 9.818], [9.207, 6.944, 7.404], [8.979, 9.503, 6.038], [4.593, 5.965, 4.769], [3.713, 1.533, 9.113], [0.472, 8.165, 7.03], [10.157, 0.031, 10.642], [6.751, 5.944, 1.117], [7.707, 2.097, 5.257], [8.463, 1.369, 8.929], [6.922, 8.66, 7.603], [7.976, 8.393, 3.758], [8.724, 9.403, 0.688], [2.139, 6.217, 2.143], [3.1, 10.18, 9.835], [2.015, 1.063, 0.126], [10.821, 0.525, 1.779], [5.205, 3.635, 5.973], [10.896, 8.312, 4.227], [1.942, 2.876, 6.888], [4.292, 10.906, 4.099], [4.354, 1.509, 1.489], [7.49, 4.426, 3.623], [0.655, 9.82, 0.892], [0.948, 3.655, 9.405], [9.392, 4.089, 9.566], [1.723, 10.046, 5.264], [0.096, 6.315, 9.169], [4.274, 8.327, 6.472], [1.763, 2.997, 2.078], [11.236, 5.412, 3.218], [6.015, 1.977, 10.439]]}}, "structure_relaxed_by_dft": {"cubic_cell_side_angstrom": 11.264, "positions_angstrom": {"Al": [[1.562, 5.819, 3.775], [9.029, 2.927, 8.26], [4.185, 4.154, 4.345], [9.371, 9.142, 4.325], [8.918, 10.967, 9.464], [4.793, 4.813, 7.253], [6.421, 4.558, 2.113], [1.243, 0.141, 1.396], [3.529, 6.887, 5.82], [2.919, 2.476, 0.933], [0.838, 2.414, 8.172], [10.171, 10.351, 0.796], [5.349, 7.927, 7.754], [1.622, 8.204, 1.39], [8.615, 8.611, 7.457], [10.968, 4.749, 9.882], [1.818, 4.488, 6.378], [4.561, 2.837, 9.849], [0.512, 5.653, 1.538], [10.251, 1.013, 3.366], [4.152, 8.943, 10.558], [2.508, 0.529, 9.774], [6.639, 2.649, 6.495], [7.494, 2.579, 3.466], [10.902, 6.619, 7.46], [6.663, 0.973, 9.119], [6.115, 1.623, 1.078], [0.896, 8.421, 5.31], [7.079, 10.075, 0.263], [1.816, 2.208, 3.618], [2.659, 10.232, 3.804], [4.461, 1.127, 3.227]], "Ba": [[2.844, 5.725, 9.952], [3.488, 0.724, 6.674], [4.658, 7.286, 2.227], [9.448, 2.446, 0.445], [7.244, 6.39, 5.341], [10.816, 11.198, 6.468], [8.963, 6.991, 1.849], [0.682, 8.95, 9.518], [6.826, 10.697, 5.025], [9.935, 3.858, 5.026], [7.174, 5.65, 9.556]], "O": [[5.79, 6.223, 7.384], [2.536, 8.922, 2.707], [3.141, 5.518, 7.039], [9.513, 10.867, 3.992], [9.171, 2.3, 3.014], [6.167, 1.427, 3.203], [7.049, 3.067, 1.45], [9.532, 9.663, 8.531], [2.294, 4.425, 4.628], [0.279, 5.29, 6.495], [10.473, 2.425, 7.426], [3.623, 3.59, 11.098], [1.22, 0.691, 8.548], [5.539, 9.238, 0.379], [2.022, 7.102, 4.917], [0.171, 7.29, 0.936], [7.714, 3.704, 7.398], [2.099, 0.437, 2.906], [10.972, 4.692, 0.366], [4.704, 7.771, 9.363], [4.966, 4.186, 8.848], [2.888, 7.989, 0.136], [7.264, 0.34, 1.021], [3.532, 2.291, 4.216], [6.081, 1.249, 7.468], [4.81, 4.339, 2.727], [0.263, 1.782, 4.356], [7.183, 10.649, 9.785], [9.145, 6.91, 7.42], [8.981, 9.434, 5.992], [4.562, 5.955, 4.766], [3.69, 1.575, 9.086], [0.426, 8.139, 6.984], [10.157, 0.017, 10.6], [6.702, 5.93, 1.079], [7.641, 2.08, 5.207], [8.432, 1.373, 8.923], [6.879, 8.688, 7.49], [7.926, 8.347, 3.718], [8.725, 9.348, 0.668], [2.144, 6.192, 2.134], [3.134, 10.178, 9.806], [2.01, 1.079, 0.13], [10.8, 0.502, 1.78], [5.176, 3.631, 5.967], [10.866, 8.302, 4.147], [1.93, 2.838, 6.86], [4.279, 10.862, 4.119], [4.337, 1.489, 1.476], [7.464, 4.426, 3.602], [0.682, 9.79, 0.875], [0.952, 3.642, 9.378], [9.364, 4.091, 9.527], [1.691, 10.019, 5.253], [0.105, 6.309, 9.15], [4.186, 8.319, 6.506], [1.754, 3.004, 2.09], [11.199, 5.401, 3.211], [5.999, 1.962, 10.435]]}}, "run_times": ["melt and quench on the learned potential PET-MAD-S 1.6 (with VASP's single points, to correct its pressure), 6 runs (100 to 102 atoms): 6,919 to 9,547 s each on 4 vCPUs (AMD EPYC).", "r²SCAN+rVV10 relaxation in VASP, 6 runs (100 to 102 atoms): 376 to 1,545 s each on 16 vCPUs (AMD EPYC, Intel Xeon).", "r²SCAN response to a field in VASP, 4 runs (100 to 102 atoms): 933 to 1,976 s each on 16 vCPUs (AMD EPYC).", "r²SCAN+rVV10 force constants in VASP, 4 runs (100 to 102 atoms): 624 to 834 s each on 16 vCPUs (AMD EPYC).", "r²SCAN+rVV10 elastic constants in VASP, 6 runs (100 to 102 atoms): 773 to 2,609 s each on 16 vCPUs (AMD EPYC, Intel Xeon).", "HSE06 levels in VASP, 4 runs (100 to 102 atoms): 161 to 258 s each on 16 vCPUs (AMD EPYC, Intel Xeon).", "r²SCAN optical spectrum in VASP, 4 runs (100 to 102 atoms): 402 to 875 s each on 16 vCPUs (AMD EPYC, Intel Xeon)."]}